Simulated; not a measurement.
{"property": "hyperfine couplings of a paramagnetic defect, as ESR and ENDOR would see them", "host": "orthorhombic Si₂N₂O", "formula": "Si2N2O", "defect": "Mn on a site of Si", "symbol": "Mn_Si", "charge": -2, "spin_S": "5/2", "method": "Every coupling is calculated by DFT, and not measured, in the plane-wave PAW program VASP 6.6.1 (a patched build), with the tensors as in Szász, Hornos, Marsman and Gali (Phys. Rev. B 88, 075202). Each is under its method's name: the screened hybrid HSE06; DD-PBE0, an unscreened hybrid with a share of 1/ε∞ = 0.311 of exact exchange (with ε∞ from r²SCAN in our DFT code); the meta-GGA r²SCAN; or the GGA PBEsol. With less exact exchange a trapped carrier tends to spread further. The cell has 160 sites, on r²SCAN's lattice from our DFT code, with the Γ point alone, a cutoff of 400 eV and the PAW files Mn_pv, N, O and Si_GW. The starting structure and the spin came from an earlier search over sites, shapes and spins, in r²SCAN and HSE06 in our DFT code. HSE06 relaxed it at that spin, aiming at forces under 0.05 eV/Å. Each method was then made self-consistent at that one structure and spin, from HSE06's orbitals. The contact term includes VASP's perturbative term for the core's polarisation at Mn, N and O, which VASP finds with a GGA's potential in every method. It leaves out the frozen core's polarisation at Si. No zero-field splitting is given, since this method can't give one for spins on heavier atoms or on separate anions. The calculation is scalar-relativistic, with no spin–orbit coupling, and so has no g shift and no orbital term. It has no vibrations either. Nuclear spins, moments and abundances are from EasySpin's table, after Stone (IAEA INDC(NDS)-0658 and 0650).", "lab_check": "For transition-metal guests' own nuclei, the method missed its check against 28 measured couplings: HSE06's median error in a coupling's size was 39%, with 8 within 30%. DD-PBE0's was 39%, r²SCAN's 51% and PBEsol's 48%. Even the 16 d³ and d⁵ ions of V to Fe, which have little orbital moment, were all too small in size in HSE06, by 30 to 57%. The 5 d⁷ and d⁸ ions of Co, Ni and Cu, whose orbital term is left out, were all too large, by 15 to 216%. For nuclei other than transition-metal guests' own, the method passed its check against 73 measured couplings of 45 centres: HSE06's median error in a coupling's size was 7%, with 65 within 30%. DD-PBE0's was 7%, r²SCAN's 10% and PBEsol's 19%. HSE06's median error in 16 measured quadrupole couplings' sizes was 8%, and 58 of 71 centres had the point group of their source's model. Signs weren't checked, and many of the measured values were read from abstracts or from others' tables. Another 8 measured centres have no finished calculation.", "known_error": "In tests in HSE06 on a few centres, the largest coupling of the atom with the most spin changed by up to 7% in a cell twice as large (5 centres, in SiC, AlN, Si₃N₄ and HfO₂), by up to 3% with a higher cutoff and finer grids (9 centres), and by under 1% when relaxed further (10). In the first two of those tests, weaker couplings changed by up to 11% and 6%. All of those were at the Γ point. For five more centres in smaller cells of InGaZnO₄, In₂O₃ and ZnO, three of them at a mean-value point, the higher cutoff and finer grids changed none by over 4%. In narrower gaps the spin reaches further, and the errors are larger: for Se⁺ in Si, in PBEsol, 512 sites on a mesh changed the nearest Si's coupling by about 20%, and a weaker one by over a factor of two. Each PAW file was tested on a few small radicals or free ions, against all-electron X2C in PySCF in the same functional, with the coupling's operator by our own code. Each isotope below has VASP's error in a for the worst test with s-like spin, and for the worst with pure p or d spin, whose a comes from polarisation alone, where there was such a test. Those errors are percentages of the all-electron HSE06 value, and a positive one lies on the side away from zero. With p or d spin, much of r²SCAN's and PBEsol's difference from HSE06 in a is this error in the core's treatment, so b and the atoms' spins compare the functionals more fairly. The field gradients weren't tested in that way. Quadrupole couplings of B, Zn, Ga, Ge and In may be somewhat off. Searching 47 defects again, with three times the random moves, found a state that was over 0.1 eV lower at 5 of their 154 stable charges (3%), all in oxides.", "definitions": "Couplings are for H = S·A·I, with the state's whole spin S, and include the sign of the isotope's magnetic moment. The isotropic part a is the contact term. The axial part b is half of the dipolar principal value of largest size, so an axial tensor has a + 2b along its axis and a − b across it. At g = 2, 28.0 MHz splits a line by 1 mT. Vzz is the electric field gradient's principal value of largest size, and η is |Vxx − Vyy|/|Vzz|. In the methods other than HSE06, b and Vzz are from the principal values whose axes lie nearest to HSE06's. An atom's spin is the net spin, in electrons, of all the space that is nearer to it than to any other atom, so a vacancy's is shared among its neighbours. The parts by angular momentum are those within its PAW sphere, which misses much of a diffuse orbital and can take in some of a neighbour's. Places are in Å from the defect's middle. They and the axes are in the Cartesian frame of the primitive cell below. A small v is a vacancy.", "notes": ["Spin lies in the d shell of Mn. Except in high-spin d⁵ and octahedral d³, the missing orbital term can change its couplings by up to a factor of three, or even their sign."], "structure_in_HSE06": {"in_words": "One Mn lies on a 4-fold site of Si, with 1 O at 1.92 Å and 3 N at 1.99 to 2.02 Å.", "atoms_as_element_x_y_z_spin": ["Mn 0.00 0.00 0.00 4.54", "O 1.76 0.56 0.53 0.09", "N -0.46 -0.25 -1.92 0.07", "N -1.36 1.24 0.83 0.07", "N -0.46 -1.80 0.81 0.07"]}, "spin_on_all_atoms_by_element": {"HSE06": {"Mn": 4.54, "N": 0.25, "O": 0.11, "Si": 0.1}, "DD-PBE0": {"Mn": 4.57, "N": 0.24, "O": 0.11, "Si": 0.09}, "r²SCAN": {"Mn": 4.46, "N": 0.3, "O": 0.13, "Si": 0.11}, "PBEsol": {"Mn": 4.35, "N": 0.36, "O": 0.15, "Si": 0.14}}, "isotopes": {"⁵⁵Mn": {"I": "5/2", "γ/2π_MHz/T": 10.529, "Q_barn": 0.33, "natural_abundance_percent": 100.0, "tests_on_radicals": {"with pure d spin": {"all_electron_a_in_HSE06_MHz": -291, "VASP's_error_percent": {"HSE06": -9, "r²SCAN": 13, "PBEsol": 0}}}}, "¹⁷O": {"I": "5/2", "γ/2π_MHz/T": -5.774, "Q_barn": -0.0256, "natural_abundance_percent": 0.038, "tests_on_radicals": {"with s-like spin": {"all_electron_a_in_HSE06_MHz": -275, "VASP's_error_percent": {"HSE06": 3, "r²SCAN": 15, "PBEsol": 6}}, "with pure p spin": {"all_electron_a_in_HSE06_MHz": -58.8, "VASP's_error_percent": {"HSE06": 5, "r²SCAN": 69, "PBEsol": 19}}, "VASP's_error_in_b_in_HSE06_percent": 2}}, "²⁹Si": {"I": "1/2", "γ/2π_MHz/T": -8.465, "natural_abundance_percent": 4.6832, "tests_on_radicals": {"with s-like spin": {"all_electron_a_in_HSE06_MHz": -416, "VASP's_error_percent": {"HSE06": 1, "r²SCAN": -5, "PBEsol": 2}}, "with pure p spin": {"all_electron_a_in_HSE06_MHz": -145, "VASP's_error_percent": {"HSE06": 3, "r²SCAN": -15, "PBEsol": 8}}, "VASP's_error_in_b_in_HSE06_percent": -1}}, "¹⁴N": {"I": "1", "γ/2π_MHz/T": 3.078, "Q_barn": 0.02044, "natural_abundance_percent": 99.632, "tests_on_radicals": {"with s-like spin": {"all_electron_a_in_HSE06_MHz": 127, "VASP's_error_percent": {"HSE06": 2, "r²SCAN": 13, "PBEsol": 5}}, "with pure p spin": {"all_electron_a_in_HSE06_MHz": 26.2, "VASP's_error_percent": {"HSE06": 6, "r²SCAN": 67, "PBEsol": 22}}, "VASP's_error_in_b_in_HSE06_percent": 3}}}, "about_the_shells": "No symmetry was imposed on the runs. The approximate point group has those of the crystal's operations that keep the nearby atoms within 0.07 Å (0.2 Å in a flexible network, if its bonds match), and the main spins and their couplings within 15%, in HSE06 or on a mesh if one was run. Spins and tensors are averaged over it, since the supercell and its k-point often have less symmetry than the defect. Where they split like nuclei by more than that, the group found is too low. A shell is the nuclei of one element that lie about as far from the defect's middle and whose principal values match within about 5% of the largest, by symmetry or by chance. Its values are their mean, and its place, neighbours and axis are those of one of them. Only the defect's own atoms, those with the most spin and the most strongly coupled are given, and none that lies nearly as close to the defect's image in the next cell. The values are for one frozen structure, whose spin can be gathered on fewer atoms than ESR finds. A real centre that hops or tunnels between like distortions shows their average, and one on another of the host's sites may differ.", "approximate_point_group": "C1", "shells": [{"nucleus": "⁵⁵Mn", "count": 1, "role": "the defect's own and the one with the most spin in HSE06", "place_Å": "0.00 0.00 0.00", "neighbours": "1 O at 1.92 Å and 3 N at 1.99 to 2.02 Å", "spin_on_each_atom": {"HSE06": 4.538, "DD-PBE0": 4.565, "r²SCAN": 4.465, "PBEsol": 4.348}, "spin_in_its_sphere_in_HSE06": {"s": 0.025, "p": 0.068, "d": 4.323}, "isotropic_a_MHz": {"HSE06": -119, "DD-PBE0": -126, "r²SCAN": -89.4, "PBEsol": -95.7}, "core's_part_of_a_in_HSE06_MHz": -225, "axial_b_MHz": {"HSE06": 1.21, "DD-PBE0": 1.26, "r²SCAN": 1.18, "PBEsol": 0.97}, "principal_values_in_HSE06_MHz": [-120, -120, -117], "axis_of_b_in_HSE06": "0.95 0.29 0.13", "quadrupole_coupling_eQVzz/h_MHz": {"HSE06": -30.4, "DD-PBE0": -30.6, "r²SCAN": -30.8, "PBEsol": -29.1}, "η_in_HSE06": 0.46}, {"nucleus": "¹⁷O", "count": 1, "place_Å": "1.76 0.56 0.53", "from_the_nearest_atom_with_the_most_spin_Å": 1.92, "neighbours": "1 Si at 1.56 Å and 1 Mn at 1.92 Å", "spin_on_each_atom": {"HSE06": 0.094, "DD-PBE0": 0.09, "r²SCAN": 0.106, "PBEsol": 0.123}, "spin_in_its_sphere_in_HSE06": {"s": 0.003, "p": 0.038}, "isotropic_a_MHz": {"HSE06": -5.61, "DD-PBE0": -5.62, "r²SCAN": -7.39, "PBEsol": -4.95}, "core's_part_of_a_in_HSE06_MHz": 1.4, "axial_b_MHz": {"HSE06": -0.66, "DD-PBE0": -0.65, "r²SCAN": -0.74, "PBEsol": -0.72}, "principal_values_in_HSE06_MHz": [-6.94, -5.13, -4.78], "axis_of_b_in_HSE06": "0.83 0.47 0.31", "quadrupole_coupling_eQVzz/h_MHz": {"HSE06": -2.18, "DD-PBE0": -2.22, "r²SCAN": -2.0, "PBEsol": -1.92}, "η_in_HSE06": 0.29}, {"nucleus": "²⁹Si", "count": 1, "place_Å": "3.13 -0.04 0.07", "from_the_nearest_atom_with_the_most_spin_Å": 3.13, "neighbours": "1 O at 1.56 Å and 3 N at 1.75 Å", "spin_on_each_atom": {"HSE06": 0.012, "DD-PBE0": 0.011, "r²SCAN": 0.013, "PBEsol": 0.017}, "spin_in_its_sphere_in_HSE06": {"s": 0.003, "p": 0.005, "d": 0.004}, "isotropic_a_MHz": {"HSE06": -4.91, "DD-PBE0": -4.62, "r²SCAN": -5.55, "PBEsol": -6.54}, "axial_b_MHz": {"HSE06": -0.52, "DD-PBE0": -0.52, "r²SCAN": -0.5, "PBEsol": -0.49}, "principal_values_in_HSE06_MHz": [-5.94, -4.41, -4.37], "axis_of_b_in_HSE06": "0.99 -0.16 -0.07"}, {"nucleus": "²⁹Si", "count": 1, "place_Å": "-1.42 0.98 -2.45", "from_the_nearest_atom_with_the_most_spin_Å": 3.0, "neighbours": "1 O at 1.64 Å and 3 N at 1.64 to 1.75 Å", "spin_on_each_atom": {"HSE06": 0.012, "DD-PBE0": 0.011, "r²SCAN": 0.014, "PBEsol": 0.017}, "spin_in_its_sphere_in_HSE06": {"s": 0.002, "p": 0.004, "d": 0.003}, "isotropic_a_MHz": {"HSE06": -3.66, "DD-PBE0": -3.47, "r²SCAN": -4.31, "PBEsol": -4.96}, "axial_b_MHz": {"HSE06": -0.53, "DD-PBE0": -0.54, "r²SCAN": -0.52, "PBEsol": -0.5}, "principal_values_in_HSE06_MHz": [-4.72, -3.27, -2.98], "axis_of_b_in_HSE06": "0.54 -0.41 0.74"}, {"nucleus": "²⁹Si", "count": 1, "place_Å": "-1.40 -2.89 0.01", "from_the_nearest_atom_with_the_most_spin_Å": 3.21, "neighbours": "1 O at 1.64 Å and 3 N at 1.64 to 1.75 Å", "spin_on_each_atom": {"HSE06": 0.012, "DD-PBE0": 0.011, "r²SCAN": 0.014, "PBEsol": 0.017}, "spin_in_its_sphere_in_HSE06": {"s": 0.002, "p": 0.004, "d": 0.004}, "isotropic_a_MHz": {"HSE06": -3.36, "DD-PBE0": -3.16, "r²SCAN": -4.05, "PBEsol": -4.64}, "axial_b_MHz": {"HSE06": -0.44, "DD-PBE0": -0.44, "r²SCAN": -0.43, "PBEsol": -0.41}, "principal_values_in_HSE06_MHz": [-4.24, -3.04, -2.8], "axis_of_b_in_HSE06": "0.50 0.86 0.12"}, {"nucleus": "²⁹Si", "count": 1, "place_Å": "-1.52 2.67 0.01", "from_the_nearest_atom_with_the_most_spin_Å": 3.07, "neighbours": "1 O at 1.64 Å and 3 N at 1.65 to 1.75 Å", "spin_on_each_atom": {"HSE06": 0.012, "DD-PBE0": 0.011, "r²SCAN": 0.014, "PBEsol": 0.017}, "spin_in_its_sphere_in_HSE06": {"s": 0.002, "p": 0.003, "d": 0.003}, "isotropic_a_MHz": {"HSE06": -3.14, "DD-PBE0": -2.99, "r²SCAN": -3.65, "PBEsol": -4.09}, "axial_b_MHz": {"HSE06": -0.51, "DD-PBE0": -0.51, "r²SCAN": -0.49, "PBEsol": -0.49}, "principal_values_in_HSE06_MHz": [-4.16, -2.78, -2.49], "axis_of_b_in_HSE06": "-0.43 0.90 -0.05"}, {"nucleus": "²⁹Si", "count": 2, "place_Å": "-0.15 -1.78 2.42", "from_the_nearest_atom_with_the_most_spin_Å": 3.01, "neighbours": "3 N at 1.64 to 1.75 Å and 1 O at 1.65 Å", "spin_on_each_atom": {"HSE06": 0.013, "DD-PBE0": 0.012, "r²SCAN": 0.015, "PBEsol": 0.018}, "spin_in_its_sphere_in_HSE06": {"s": 0.002, "p": 0.004, "d": 0.004}, "isotropic_a_MHz": {"HSE06": -2.87, "DD-PBE0": -2.73, "r²SCAN": -3.35, "PBEsol": -3.83}, "axial_b_MHz": {"HSE06": -0.5, "DD-PBE0": -0.51, "r²SCAN": -0.48, "PBEsol": -0.47}, "principal_values_in_HSE06_MHz": [-3.87, -2.53, -2.21], "axis_of_b_in_HSE06": "0.02 -0.57 0.82"}, {"nucleus": "¹⁴N", "count": 1, "place_Å": "-0.46 -1.80 0.81", "from_the_nearest_atom_with_the_most_spin_Å": 2.02, "neighbours": "2 Si at 1.64 Å and 1 Mn at 2.02 Å", "spin_on_each_atom": {"HSE06": 0.07, "DD-PBE0": 0.067, "r²SCAN": 0.082, "PBEsol": 0.097}, "spin_in_its_sphere_in_HSE06": {"s": 0.002, "p": 0.016}, "isotropic_a_MHz": {"HSE06": 1.34, "DD-PBE0": 1.3, "r²SCAN": 2.24, "PBEsol": 1.42}, "core's_part_of_a_in_HSE06_MHz": -0.28, "axial_b_MHz": {"HSE06": 0.43, "DD-PBE0": 0.43, "r²SCAN": 0.46, "PBEsol": 0.46}, "principal_values_in_HSE06_MHz": [2.2, 1.06, 0.75], "axis_of_b_in_HSE06": "0.17 0.91 -0.37", "quadrupole_coupling_eQVzz/h_MHz": {"HSE06": 1.29, "DD-PBE0": 1.33, "r²SCAN": 1.19, "PBEsol": 1.1}, "η_in_HSE06": 0.74}], "agreement_between_methods": {"about": "Each is against HSE06. The overlap is 1 − Σ|s − s′|/Σ(|s| + |s′|) over all atoms, and is 1 where their spins are the same. The counts and the mean are over the shells above that have a principal value of 5 MHz or more in HSE06, and the mean is of the changes' sizes, in the principal value whose axis lies nearest to that of HSE06's largest.", "DD-PBE0": {"overlap_of_the_atoms'_spins": 0.99, "shells_with_the_same_sign_of_a": "3 of 3", "same_strongest_shell": true, "mean_change_in_the_largest_principal_value_percent": 3}, "r²SCAN": {"overlap_of_the_atoms'_spins": 0.99, "shells_with_the_same_sign_of_a": "3 of 3", "same_strongest_shell": true, "mean_change_in_the_largest_principal_value_percent": 21}, "PBEsol": {"overlap_of_the_atoms'_spins": 0.96, "shells_with_the_same_sign_of_a": "3 of 3", "same_strongest_shell": true, "mean_change_in_the_largest_principal_value_percent": 18}}, "host_crystal": {"space_group": "Cmc2_1", "primitive_cell_Å": ["0.0000 0.0000 4.8559", "4.4423 2.7505 0.0000", "-4.4423 2.7505 0.0000"], "supercell_matrix": [[-2, 2, 1], [-2, -2, -1], [0, -2, 1]], "nearest_image_Å": 13.5}, "run_times": ["a rough start in PBEsol or PBEsol+U, an HSE06 relaxation, and the couplings in HSE06 and then in the three other methods, in VASP (160 atoms): 7,718 s on 16 vCPUs (AMD EPYC)."]}